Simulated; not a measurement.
{"formula": "CsUPuO6", "space_group": "Imma", "property": "band gap", "method": {"name": "HSE06, without phonons or spin–orbit coupling", "program": "dft", "known_error": "We have no test on such magnets, and in our tests on four magnetic dioxides of actinides HSE06 missed the measured gap by 0.3 eV on average."}, "notes": ["The least direct gap is taken within one spin.", "Spin–orbit coupling, which is left out, splits a partly filled f shell, and may change this gap markedly.", "Coordinates of k are in the reciprocal axes of the conventional cell.", "The remaining notes are on the crystal's structure and ground state.", "A partly filled 5f shell has several states in r²SCAN, and a calculation can end in one that is up to 0.1 eV per atom above the lowest, with another gap and another ranking of the magnetic orders.", "r²SCAN puts the filled 5f levels of plutonium too high and the empty ones too low, so the real gap may be much wider than r²SCAN's, as it was by 1.5 to 2 eV in our tests of three dioxides.", "r²SCAN can choose the wrong magnetic order, or give one to a crystal that really has none."], "caution": "The crystal's structure or ground state is in some doubt; see the notes after the results.", "structure": {"cell": {"a": 7.794, "b": 7.978, "c": 11.164}, "sites": [["Cs", "4e", 0, 0.25, 0.6211], ["U", "4a", 0, 0, 0], ["Pu", "4c", 0.25, 0.25, 0.25], ["O", "4e", 0, 0.25, 0.3176], ["O", "4e", 0, 0.25, 0.9364], ["O", "16j", 0.188, 0.0574, 0.1227]], "relaxed_in": "r²SCAN", "starting_structure": "a calculated one from the Alexandria database"}, "values": {"band_gap_eV": 2.53, "gap_type": "indirect", "valence_top_at": "zone-boundary point k = (0, 0, 1)", "conduction_bottom_at": "Γ", "least_direct_gap_eV": 2.6, "least_direct_gap_at": "Γ", "band_gap_with_spin_orbit_eV": null}, "ground_state": {"method": "r²SCAN", "program": "dft", "energy_above_hull_meV_per_atom": 33, "band_gap_eV": 1.17, "band_gap_with_spin_orbit_eV": 1.0, "magnetic_order": "ferromagnetic", "kind_of_order_is_decided_in_this_method": false}, "notes_on_the_results": {"notes": ["Both edges belong to the majority spin.", "HSE06 with spin–orbit coupling isn't set up here for magnets. The change that the coupling makes in r²SCAN would leave a gap of 2.35 eV, but what it does to this partly filled shell there needn't hold in HSE06.", "The remaining notes are on the crystal's structure and ground state.", "The ground state's moments on plutonium are the spins alone, without the orbital moments that spin–orbit coupling brings. The real moments on plutonium, and their order, may be quite different, or they may vanish.", "The magnetic order is undecided, since the lowest states are too close to rank with confidence.", "The gap depends on the order: in r²SCAN and on the same k-points, another state, with opposed spins and no net moment, has a gap that is 0.06 eV wider.", "A distortion to a lower symmetry shifts atoms by up to 0.10 Å, which is averaged out in the structure that is given."]}, "run_times": {"this_property": ["HSE06 single point with band energies, 2 runs (18 atoms, 3×3×3 k-mesh, bands at 5 k-points, spin-polarised): 5.7 to 11 min each on 16 vCPUs.", "PBEsol+U single point, 2 runs (18 atoms, 2×2×2 k-mesh, spin-polarised): 39 to 57 s each on 4 vCPUs (Intel Xeon).", "PBEsol+U search for the lowest filling of the orbitals (18 atoms, 2×2×2 k-mesh, spin-polarised, light settings): 3.7 min on 4 vCPUs (Intel Xeon).", "Together these used 4.7 vCPU-hours."]}}